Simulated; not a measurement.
{"formula": "LiMn2SnO6", "space_group": "P1", "property": "Mössbauer parameters", "of": {"nucleus": "119Sn"}, "method": {"name": "r²SCAN", "program": "dft", "known_error": "In our tests its isomer shifts missed 27 measured ones by 0.12 mm/s on average, and its splittings were typically a quarter off, and too large for tin(II)."}, "notes": ["The parameters are for atoms at rest. Velocities are for the γ ray of 23.87 keV. They are calculated without the U, on the structure and in the magnetic order that r²SCAN+U gave. The splitting has the sign of eQVzz, for the excited level's tabulated quadrupole moment Q of −132 mb (Stone, IAEA, INDC(NDS)-0833, 2021).", "The hyperfine field rests on the calculated magnetic order, leaves out its orbital and dipolar parts, and isn't given as a value. At Sb in Pd₂MnSb it was 15% too large (Phys. Rev. C 13, OSTI 7362589).", "The isomer shift is against CaSnO₃ or SnO₂, from the density at the nucleus by a straight line that is fitted to the measured shifts of 27 sites. How well it ranks similar crystals hasn't been tested.", "Spin–orbit coupling is left out, which can move the gradients at and beside Sn. In our tests it moved some heavy elements' by next to nothing, and Bi's in Bi₂Se₃ by over half.", "The gradients are those of the magnetic state, whose order, uneven filling of the orbitals or slight distortion can give a site a gradient or an asymmetry that the structure's symmetry forbids.", "The remaining notes are on the crystal's structure and ground state.", "In our tests on oxides, the gap in r²SCAN with a U missed measured ones by 0.5 eV on average, and was about as often too wide as too narrow.", "r²SCAN+U can choose the wrong magnetic order, or give one to a crystal that really has none."], "caution": "The crystal's structure or ground state is in some doubt; see the notes after the results.", "values": {"sites": {"Sn": {"isomer_shift_mm_per_s": 0.29, "quadrupole_splitting_mm_per_s": -0.65, "Vzz_1e21_V_per_m2": 7.81, "asymmetry": 0.18, "Vzz_axis": "at 82° to its shortest bond (to O)", "contact_hyperfine_field_T": null}}}, "structure": {"cell": {"a": 5.007, "b": 5.11, "c": 5.308, "alpha": 63.53, "beta": 89.67, "gamma": 61.4}, "sites": [["Li", "1a", 0, 0, 0], ["Mn", "1a", 0.214, 0.5643, 0.6328], ["Mn", "1a", 0.7266, 0.5464, 0.1449], ["Sn", "1a", 0.5128, 0.9713, 0.5292], ["O", "1a", 0.1144, 0.0374, 0.3626], ["O", "1a", 0.3202, 0.11, 0.8312], ["O", "1a", 0.4495, 0.446, 0.3611], ["O", "1a", 0.5753, 0.4864, 0.844], ["O", "1a", 0.8365, 0.7229, 0.3559], ["O", "1a", 0.9357, 0.722, 0.8474]], "relaxed_in": "r²SCAN+U (U = 1.7 eV on Mn)", "starting_structure": "a calculated one from the Alexandria database"}, "ground_state": {"method": "r²SCAN+U", "program": "dft", "energy_above_hull_meV_per_atom": 106, "magnetic_order": "ferromagnetic"}, "notes_on_the_results": {"notes": ["At Sn the calculation gives a contact hyperfine field of +40.2 T, counted as positive along the crystal's net spin moment.", "By Löwdin's projections, Sn's valence shell holds 0.85 s and 1.50 p electrons, of which the p orbital along the axis of Vzz holds 0.49 electrons, and the two across it 0.51 each on average. These counts move charge from anions to cations, so they compare only between sites with like neighbours, and to about 0.03 electron. In our tests an imbalance of under 0.2 electron followed the gradient poorly. In a few test crystals an s electron was worth about +3.6 mm/s of shift, and a p electron −0.4.", "The remaining notes are on the crystal's structure and ground state.", "The gap depends on the magnetic order: on the k-points of the final runs in r²SCAN+U, an order with opposed spins at +9.9 meV per Mn has a gap of about 0.6 eV, where the given order has none.", "The electrons with a U may settle in several states, and this is the lowest that a search found in this cell."]}, "run_times": {"this_property": ["r²SCAN single point (10 atoms, 100 k-points, spin-polarised): 43 s on 4 vCPUs (Intel Xeon).", "r²SCAN single point, 2 runs (10 atoms, 900 k-points, spin-polarised): 1.8 to 2.2 min each on 16 vCPUs (Intel Xeon).", "r²SCAN single point with electric field gradients, 2 runs (10 atoms, spin-polarised): 2.3 min (3,840 k-points) and 4.5 min (2,028 k-points) on 16 vCPUs.", "Together these used 2.9 vCPU-hours."]}}